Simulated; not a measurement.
{"formula": "Sc4Ru2PdIn", "space_group": "R-3m", "property": "plasma frequency and Fermi velocity", "method": {"name": "r²SCAN", "program": "The DFT code and BoltzTraP2 26.3.1", "known_error": "In our tests on 28 metals, its plasma frequencies missed the measured ones by 13% in the median and were mostly too high, most of all in the magnets Fe and FeSn, at 1.7 and 2.6 times the measured."}, "notes": ["BoltzTraP2 interpolated the bands from 396 irreducible k-points. The sums over the Fermi surface are at 300 K, without spin–orbit coupling. The plasma frequency is Drude's, unscreened. All electrons are taken to have one mean free path λ, which isn't calculated. Correlations that make electrons heavier are left out."], "structure": {"cell": {"a": 4.657, "c": 22.94}, "sites": [["Sc", "6c", 0, 0, 0.1196], ["Sc", "6c", 0, 0, 0.3711], ["Ru", "6c", 0, 0, 0.249], ["Pd", "3a", 0, 0, 0], ["In", "3b", 0, 0, 0.5]], "relaxed_in": "r²SCAN", "starting_structure": "a calculated one from the Alexandria database"}, "values": {"plasma_frequency_eV": 3.76, "rms_fermi_velocity_1e5_m_per_s": 5.2, "resistivity_times_mean_free_path_1e-16_ohm_m2": 19.7, "lowest_plasma_frequency_eV": 3.58, "highest_plasma_frequency_eV": 3.84, "resistivity_times_mean_free_path_along_best_axis_1e-16_ohm_m2": 18.9, "resistivity_times_mean_free_path_along_worst_axis_1e-16_ohm_m2": 21.5}, "ground_state": {"method": "r²SCAN", "program": "dft", "energy_above_hull_meV_per_atom": 97, "magnetic_order": "none"}, "notes_on_the_results": {"notes": ["The plasma frequency is 3.84 eV in the ab plane and 3.58 along c, with a root mean square of 3.76. On their own k-mesh, these sums have 0.36 states per eV and atom at the Fermi level.", "The resistivity times λ is 18.9 × 10⁻¹⁶ Ω m² in the ab plane and 21.5 along c, with a harmonic mean of 19.7."]}, "run_times": {"this_property": ["r²SCAN single point with band energies, 2 runs (8 atoms, 338 k-points): 26 s (bands at 58 k-points) and 37 s (bands at 144 k-points) on 4 vCPUs (Intel Xeon).", "r²SCAN single point with band energies, 3 runs (8 atoms, 338 k-points): from 8 s to 13 s (both of those: bands at 320 k-points) on 16 vCPUs (AMD EPYC), summing to 34 s.", "BoltzTraP2, band interpolation and Boltzmann transport, 3 runs (8 atoms, 4 bands): from 4 s (58 irreducible k-points) to 4 s (396 irreducible k-points) on 4 vCPUs (Intel Xeon), summing to 12 s.", "Together these used 14 vCPU-minutes."]}}